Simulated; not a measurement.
{"material": "amorphous SiO₂/largely crystalline HfO₂ with an oxide layer of 75% Sc and 25% La", "family": "dipole layers between amorphous silica and largely crystalline hafnia", "design": {"dopant": "La", "codopant": "Sc", "share": 75}, "added_cations_1e14_per_cm2": {"La": 1.81, "Sc": 5.44}, "method": "Learned potentials made this structure. NEP89 quenched the two films, and PET-MAD relaxed them, and then, with every mass set to 25 u, melted the middle of the stack at 5000 K, held it at 3200 K for 4.5 ps, cooled it to 1400 K in 9 ps and then to 100 K, and relaxed it. r²SCAN at 500 eV (PAW, Γ point, dipole correction) then relaxed it for up to 12 steps, towards 0.12 eV/Å. Atoms tagged 0 stayed where the potentials put them, and those tagged 2 moved as one body. The undoped stacks' and crystalline oxides' values were calculated beforehand in the DFT code, with the same PAW files. A threshold shift is the vacuum step of a blank, which is the same stack with a layer of HfO₂, less this stack's.", "check_against_measurements": "This method missed its check: for six elements, differences between mean shifts were 0.32 V off, where 0.25 was allowed and predicting no change gives 0.44. That supports a large change's direction, and not its size. The other quantities are unchecked. Measured with Sc alone, in other stacks: −0.05 V for a whole film of its oxide, with fixed charge taken out (Adachi et al., ECS Transactions 11(4), 157, 2007).", "limits": "There is no silicon channel, gate metal or fixed charge, and the layer was put at the interface by hand. The potentials have no explicit long-range electrostatics. PET-MAD's energies favour large dipoles more than r²SCAN's do, so it probably exaggerates differences between layers. The slab's free faces can set its gap. The melt's height is fixed by an assumed volume for each oxide, which the added thickness mostly repeats.", "note": "This is one small glass. Its step scatters from glass to glass by 0.6 to 1.2 V, depending on the layer, so only the mean of many is a prediction. A state's shares are as the DFT code divides it among the atoms, and another division would give other shares.", "zero_of_the_shifts": "The blank only adds HfO₂ to HfO₂, which should shift nothing, yet its vacuum step lies 0.26 ± 0.05 V from that of the stack with no layer, for an unknown cause. So the zero of these shifts is unsure by about that much, and those from the blank were mostly more negative than the measured ones.", "threshold_shift_of_all_cells_V": {"mean": -0.344, "standard_error": 0.061, "cells": 128, "mean_from_the_stack_with_no_layer": -0.079}, "r2SCAN": {"vacuum_step_hafnia_less_silica_eV": 0.075, "slab_gap_eV": 3.644, "highest_filled_state_shares": {"Si": 0.0, "O": 0.95, "Hf": 0.05, "La": 0.0, "Sc": 0.0}, "lowest_empty_state_shares": {"Si": 0.02, "O": 0.19, "Hf": 0.0, "La": 0.04, "Sc": 0.75}, "threshold_shift_V": -1.676, "largest_force_left_eV_per_angstrom": 0.093, "dopants": {"La": {"effective_coordination_number": 5.97, "oxygen_bond_angstrom": 2.471, "share_of_its_oxygens_on_Si": 0.79, "share_of_its_oxygens_on_Hf": 0.5}, "Sc": {"effective_coordination_number": 4.92, "oxygen_bond_angstrom": 2.095, "share_of_its_oxygens_on_Si": 0.56, "share_of_its_oxygens_on_Hf": 0.44}}, "Si_O_Si_bridges": 37, "oxygens_on_one_Si": 22, "O_O_bonds": 0}, "structure_from_the_learned_potentials": {"cell_angstrom": [10.5, 10.5, 28.0], "elements": "Si Si Si Si O Si O O O O O O O O Si O Si O O O O Si Si O Si O Si Si O Si O Si O O Si O O Si Si O Si O O O Si O Si O O O O O O O O Si O O O Si O O O O O O Si O O O Si O O O O Hf Hf Hf O O Hf O Hf O Hf O O Hf O O Hf Hf O O Hf Hf O O Hf Hf O O O O Hf O O Hf O Hf O O Hf O O O O O O O Hf O O O O Hf Hf O O O O O Hf Hf O O O O O O O O Hf Hf La O O O Sc O O O Sc O Sc Sc O La Sc O Sc O O O", "tags": "10110101010010101001100110010000001010010001110011011111001011010101111012222222211112211112212111111122111221212121221211121121221112221212222211111111111111111111", "positions_angstrom": [[6.966, 0.738, 9.517], [0.029, 0.477, 6.004], [4.252, 8.357, 13.522], [1.423, 1.018, 9.747], [0.359, 4.674, 5.365], [10.124, 3.555, 10.537], [9.82, 3.483, 7.387], [2.008, 4.981, 16.726], [0.684, 6.24, 7.575], [8.174, 8.669, 11.495], [0.181, 1.954, 5.353], [3.672, 9.9, 7.656], [10.132, 7.469, 9.847], [10.15, 7.222, 5.376], [5.367, 3.483, 9.071], [7.643, 7.976, 5.454], [10.315, 6.097, 8.965], [6.54, 6.491, 7.252], [8.519, 3.264, 5.084], [6.107, 10.26, 8.523], [6.212, 4.662, 12.056], [5.299, 6.483, 8.264], [2.772, 0.63, 7.055], [9.161, 7.994, 18.177], [9.518, 7.7, 11.377], [7.267, 3.893, 7.306], [9.726, 9.904, 8.525], [4.887, 3.708, 11.981], [4.418, 3.445, 7.755], [9.18, 8.419, 5.88], [9.658, 9.838, 5.205], [4.358, 3.107, 6.185], [4.987, 6.878, 5.173], [2.139, 1.494, 8.283], [2.652, 0.52, 15.596], [1.559, 10.446, 6.213], [4.215, 9.85, 10.287], [0.732, 6.16, 5.945], [6.57, 6.749, 5.664], [5.152, 7.869, 9.08], [3.713, 6.039, 5.836], [9.44, 8.628, 7.5], [3.912, 6.239, 7.44], [4.611, 3.15, 10.469], [4.725, 9.499, 8.835], [6.86, 0.695, 14.15], [8.556, 4.02, 8.261], [9.779, 0.637, 7.449], [3.021, 9.241, 12.942], [0.151, 8.325, 12.301], [2.232, 6.563, 5.443], [6.608, 0.673, 11.098], [5.628, 5.184, 9.26], [8.712, 6.288, 11.675], [8.684, 3.353, 9.729], [2.781, 4.755, 13.793], [7.074, 5.351, 5.013], [8.817, 5.601, 8.584], [9.469, 5.404, 17.023], [9.993, 3.36, 5.776], [0.376, 4.901, 9.944], [0.49, 2.265, 10.152], [3.708, 4.437, 5.488], [0.571, 10.108, 9.426], [3.584, 1.677, 6.096], [4.086, 4.607, 14.789], [7.146, 3.866, 5.682], [5.19, 2.351, 12.898], [2.168, 0.666, 11.181], [8.462, 0.042, 9.409], [6.302, 2.238, 14.179], [5.812, 2.971, 5.451], [0.65, 2.434, 18.716], [0.777, 6.523, 22.934], [7.78, 6.522, 22.927], [4.28, 10.404, 21.456], [6.029, 2.568, 22.557], [7.78, 10.406, 21.458], [6.03, 4.039, 21.164], [9.532, 6.567, 20.971], [9.529, 2.568, 22.563], [3.156, 3.488, 18.523], [8.429, 6.782, 15.658], [9.707, 0.537, 12.894], [2.436, 1.655, 18.809], [6.031, 6.566, 20.971], [9.53, 4.039, 21.173], [4.139, 3.611, 16.688], [4.492, 5.687, 17.077], [4.265, 5.632, 19.474], [8.229, 4.806, 12.975], [7.78, 5.153, 21.454], [7.776, 3.716, 22.984], [7.45, 8.581, 15.818], [0.78, 5.155, 21.459], [9.529, 1.413, 18.58], [6.924, 5.765, 16.626], [7.741, 0.088, 19.336], [0.783, 5.789, 15.41], [2.47, 5.598, 18.57], [4.565, 6.864, 12.981], [2.072, 9.851, 16.576], [2.526, 1.319, 20.974], [2.528, 9.292, 21.173], [0.542, 9.061, 17.576], [0.836, 10.361, 19.15], [7.938, 2.591, 18.958], [0.778, 10.406, 21.46], [6.031, 1.316, 20.974], [5.967, 6.146, 18.596], [2.526, 6.57, 20.976], [9.466, 10.347, 17.216], [4.28, 5.154, 21.455], [7.162, 6.336, 14.045], [4.281, 6.52, 22.929], [5.761, 3.312, 17.946], [9.529, 9.29, 21.168], [4.28, 3.713, 22.982], [4.274, 0.689, 19.218], [6.03, 9.288, 21.167], [6.113, 1.49, 18.844], [1.499, 0.724, 14.432], [1.198, 7.25, 18.255], [0.779, 1.273, 22.934], [7.833, 5.377, 19.192], [9.74, 6.224, 18.845], [2.529, 2.568, 22.56], [6.286, 0.257, 17.175], [7.778, 8.964, 22.984], [0.776, 8.966, 22.985], [0.75, 5.026, 19.4], [5.648, 2.708, 15.538], [7.632, 9.277, 17.785], [2.528, 7.818, 22.561], [4.28, 8.963, 22.983], [0.78, 3.716, 22.987], [9.5, 5.257, 14.469], [7.78, 1.273, 22.933], [6.198, 8.025, 18.366], [4.279, 1.271, 22.928], [2.53, 4.04, 21.17], [9.529, 1.319, 20.977], [6.03, 7.816, 22.557], [9.528, 7.817, 22.557], [10.174, 2.315, 14.539], [9.727, 3.662, 12.096], [7.659, 3.084, 13.874], [2.857, 1.818, 16.626], [1.047, 10.06, 12.697], [3.436, 4.335, 12.357], [1.502, 3.859, 14.282], [2.151, 6.243, 14.033], [5.289, 6.236, 15.226], [9.169, 2.518, 16.669], [7.884, 10.426, 12.472], [4.245, 0.229, 11.968], [6.472, 2.251, 9.011], [6.288, 7.131, 11.546], [7.907, 3.866, 17.422], [5.533, 9.246, 12.864], [5.8, 9.938, 15.403], [4.614, 8.185, 15.118], [4.087, 0.314, 14.888], [10.383, 7.573, 15.733]]}, "structure_after_r2SCAN": {"cell_angstrom": [10.5, 10.5, 28.0], "elements": "Si Si Si Si O Si O O O O O O O O Si O Si O O O O Si Si O Si O Si Si O Si O Si O O Si O O Si Si O Si O O O Si O Si O O O O O O O O Si O O O Si O O O O O O Si O O O Si O O O O Hf Hf Hf O O Hf O Hf O Hf O O Hf O O Hf Hf O O Hf Hf O O Hf Hf O O O O Hf O O Hf O Hf O O Hf O O O O O O O Hf O O O O Hf Hf O O O O O Hf Hf O O O O O O O O Hf Hf La O O O Sc O O O Sc O Sc Sc O La Sc O Sc O O O", "tags": "10110101010010101001100110010000001010010001110011011111001011010101111012222222211112211112212111111122111221212121221211121121221112221212222211111111111111111111", "positions_angstrom": [[6.966, 0.73, 9.483], [0.029, 0.477, 6.004], [4.087, 8.151, 13.423], [1.425, 0.992, 9.74], [0.359, 4.674, 5.365], [10.118, 3.511, 10.511], [9.82, 3.483, 7.387], [2.066, 4.821, 16.525], [0.684, 6.24, 7.575], [8.066, 8.534, 11.338], [0.181, 1.954, 5.353], [3.672, 9.9, 7.656], [10.16, 7.428, 9.835], [10.15, 7.222, 5.376], [5.383, 3.468, 9.043], [7.643, 7.976, 5.454], [10.327, 6.063, 8.961], [6.54, 6.491, 7.252], [8.519, 3.264, 5.084], [6.116, 10.24, 8.496], [6.125, 4.544, 11.969], [5.299, 6.483, 8.264], [2.772, 0.63, 7.055], [9.104, 7.762, 17.777], [9.409, 7.568, 11.308], [7.267, 3.893, 7.306], [9.726, 9.904, 8.525], [4.8, 3.599, 11.884], [4.418, 3.445, 7.755], [9.18, 8.419, 5.88], [9.658, 9.838, 5.205], [4.358, 3.107, 6.185], [4.987, 6.878, 5.173], [2.139, 1.494, 8.283], [2.619, 0.367, 15.328], [1.559, 10.446, 6.213], [4.227, 9.892, 10.292], [0.732, 6.16, 5.945], [6.57, 6.749, 5.664], [5.134, 7.87, 9.07], [3.713, 6.039, 5.836], [9.44, 8.628, 7.5], [3.912, 6.239, 7.44], [4.559, 3.082, 10.364], [4.723, 9.513, 8.854], [6.796, 0.546, 13.934], [8.556, 4.02, 8.261], [9.779, 0.637, 7.449], [2.847, 8.993, 12.815], [-0.045, 8.178, 12.333], [2.232, 6.563, 5.443], [6.64, 0.676, 11.053], [5.633, 5.18, 9.248], [8.62, 6.14, 11.51], [8.671, 3.335, 9.715], [2.741, 4.658, 13.658], [7.074, 5.351, 5.013], [8.817, 5.601, 8.584], [9.55, 5.23, 16.795], [9.993, 3.36, 5.776], [0.376, 4.85, 9.92], [0.47, 2.224, 10.107], [3.708, 4.437, 5.488], [0.578, 10.079, 9.411], [3.584, 1.677, 6.096], [4.084, 4.456, 14.593], [7.146, 3.866, 5.682], [5.1, 2.226, 12.764], [2.131, 0.617, 11.174], [8.468, 0.023, 9.403], [6.232, 2.078, 14.017], [5.812, 2.971, 5.451], [0.666, 2.245, 18.552], [0.806, 6.3, 22.676], [7.81, 6.299, 22.669], [4.309, 10.18, 21.198], [6.058, 2.345, 22.299], [7.809, 10.182, 21.2], [6.059, 3.816, 20.906], [9.561, 6.344, 20.713], [9.558, 2.344, 22.306], [3.166, 3.287, 18.303], [8.434, 6.678, 15.496], [9.675, 0.449, 12.718], [2.448, 1.45, 18.578], [6.06, 6.343, 20.713], [9.56, 3.816, 20.915], [4.127, 3.452, 16.494], [4.529, 5.527, 16.865], [4.3, 5.423, 19.232], [8.137, 4.701, 12.866], [7.809, 4.93, 21.196], [7.805, 3.492, 22.726], [7.385, 8.461, 15.534], [0.809, 4.932, 21.202], [9.559, 1.223, 18.359], [6.968, 5.596, 16.421], [7.752, -0.103, 19.076], [0.753, 5.637, 15.292], [2.495, 5.434, 18.371], [4.478, 6.67, 12.901], [2.077, 9.642, 16.253], [2.556, 1.096, 20.716], [2.558, 9.068, 20.915], [0.534, 8.87, 17.252], [0.861, 10.154, 18.86], [7.964, 2.394, 18.738], [0.807, 10.182, 21.202], [6.061, 1.093, 20.716], [6.004, 5.964, 18.38], [2.555, 6.347, 20.718], [9.465, 10.17, 16.958], [4.309, 4.931, 21.197], [7.119, 6.253, 13.866], [4.31, 6.297, 22.672], [5.797, 3.17, 17.728], [9.558, 9.067, 20.91], [4.31, 3.49, 22.724], [4.298, 0.502, 18.957], [6.06, 9.065, 20.909], [6.124, 1.325, 18.603], [1.436, 0.614, 14.217], [1.182, 7.08, 18.009], [0.808, 1.05, 22.677], [7.876, 5.18, 18.949], [9.774, 6.074, 18.612], [2.559, 2.344, 22.302], [6.256, 0.094, 16.92], [7.807, 8.741, 22.726], [0.806, 8.742, 22.727], [0.764, 4.85, 19.146], [5.523, 2.432, 15.372], [7.617, 9.134, 17.509], [2.558, 7.595, 22.303], [4.309, 8.739, 22.726], [0.809, 3.493, 22.729], [9.448, 5.188, 14.293], [7.809, 1.05, 22.675], [6.235, 7.842, 18.119], [4.308, 1.048, 22.671], [2.559, 3.817, 20.913], [9.558, 1.096, 20.719], [6.059, 7.593, 22.299], [9.558, 7.594, 22.299], [10.132, 2.205, 14.343], [9.709, 3.572, 12.063], [7.562, 2.983, 13.777], [2.853, 1.616, 16.388], [0.94, 9.902, 12.57], [3.331, 4.208, 12.207], [1.455, 3.771, 14.148], [2.128, 6.145, 13.916], [5.272, 6.108, 15.059], [9.197, 2.359, 16.471], [7.887, 10.303, 12.321], [4.1, 0.123, 12.084], [6.49, 2.241, 8.962], [6.196, 7.013, 11.477], [7.926, 3.699, 17.233], [5.374, 9.057, 12.784], [5.739, 9.759, 15.162], [4.492, 8.036, 15.012], [4.005, 0.177, 14.494], [10.398, 7.476, 15.514]]}, "run_times": ["melt and quench of 2 cells with the learned potential PET-MAD, 64 runs (164 atoms): 1,986 to 5,424 s each on 4 vCPUs (AMD EPYC, Intel Xeon).", "r²SCAN relaxation, 128 runs (164 atoms): 110 to 802 s each on 16 vCPUs (AMD EPYC, Intel Xeon).", "HSE06 single point, 4 runs (164 atoms): 373 to 626 s each on 16 vCPUs (AMD EPYC, Intel Xeon)."]}